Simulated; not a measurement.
{"formula": "KIO3", "space_group": "R3m", "property": "dielectric response", "method": {"name": "r²SCAN perturbation theory, at 0 K", "program": "dft", "known_error": "In our tests against measurements, in r²SCAN, electronic permittivities of main-group and closed-shell compounds were typically 4% too high (65 crystals), and static ones under 20 were 4% off (85, mostly measured at room temperature)."}, "notes": ["The indices and the reflectance, at normal incidence, hold well below the gap and above the vibrations, and the polarisability is by Clausius and Mossotti's relation. A single permittivity is a mean over directions, and the single index and the reflectance follow from the mean electronic permittivity. The principal indices are listed lowest first, and the birefringence is their spread.", "Tensors have x along a and y in the plane of a and b, and a Born tensor is that of the atom at its site's listed position, with a row for each direction of the field.", "The listed frequencies are harmonic, at Γ and transverse, with each degenerate set given once. Stability away from Γ wasn't calculated.", "The static permittivity is for a cell that keeps its shape, so it leaves out any part from a piezoelectric strain.", "The values leave out spin–orbit coupling.", "The remaining notes are on the crystal's structure and ground state.", "The gap in r²SCAN is typically 20 to 30% too narrow, by our tests.", "With spin–orbit coupling a gap in r²SCAN is usually too narrow, so it needn't be nearer the real one than the gap without."], "structure": {"cell": {"a": 6.24, "c": 7.95}, "sites": [["K", "3a", 0, 0, 0], ["I", "3a", 0, 0, 0.5043], ["O", "9b", 0.1484, 0.8516, 0.3963]], "relaxed_in": "r²SCAN", "starting_structure": "a calculated one from the Materials Project"}, "values": {"static_permittivity": 9.32, "electronic_permittivity": 3.41, "ionic_permittivity": 5.91, "refractive_index": 1.85, "principal_refractive_indices": [1.755, 1.892, 1.892], "birefringence": 0.137, "reflectance_below_the_gap": 0.089, "electronic_polarisability_Å3_per_formula_unit": 9.51, "static_permittivity_tensor": [[10.1, 0, 0], [0, 10.1, 0], [0, 0, 7.75]], "electronic_permittivity_tensor": [[3.58, 0, 0], [0, 3.58, 0], [0, 0, 3.08]], "born_charges_e": [{"site": "K", "mean": 1.23, "tensor": [[1.25, 0, 0], [0, 1.25, 0], [0, 0, 1.19]]}, {"site": "I", "mean": 3.76, "tensor": [[4.15, 0, 0], [0, 4.15, 0], [0, 0, 2.98]]}, {"site": "O", "mean": -1.66, "tensor": [[-2.23, 0.75, 1.06], [0.75, -1.37, -0.61], [0.43, -0.25, -1.39]]}], "infrared_active_frequencies_cm-1": [86, 88, 161, 288, 334, 709, 746], "permittivity_that_each_adds": [3.34, 1.16, 0.08, 0.25, 0.31, 0.68, 0.09], "other_optical_frequencies_cm-1": [104], "highest_polar_longitudinal_frequency_cm-1": 807}, "measured": ["Measured on KIO3 (monoclinic): refractive index 1.828 (single crystal, at 589 nm, middle principal value).", "Measured on KIO3 (monoclinic): refractive index 1.832 (single crystal, at 589 nm, greatest principal value).", "Measured on KIO3 (triclinic, P1): refractive index 1.828 (single crystal, at 500 nm, middle principal value).", "Measured on KIO3 (P1): static permittivity 16.85 (298 K, at 2 MHz).", "Measured on KIO3 (P1): static permittivity 16.9 (at 2 MHz)."], "ground_state": {"method": "r²SCAN", "program": "dft", "energy_above_hull_meV_per_atom": 8, "magnetic_order": "none"}, "notes_on_the_results": {"notes": ["Of the 5.91 that the ions add to the mean permittivity, 3.34 comes from the vibration at 86 cm⁻¹ (kinetic energy 79% K and 12% O), 1.16 from that at 88 cm⁻¹ (82% K and 12% I) and 0.68 from that at 709 cm⁻¹ (87% O and 13% I). The polar vibrations' mean frequency, weighted by what each adds and taken over inverse squares, is 98 cm⁻¹.", "The lowest optical vibration's kinetic energy is 79% K and 12% O, and the highest one's 92% O.", "The remaining notes are on the crystal's structure and ground state.", "The crystal lies 8 meV per atom above another structure of this formula, one from the Materials Project in space group P1."]}, "run_times": {"this_property": ["r²SCAN DFPT Γ-point phonons, permittivity and Born charges with their ground state (5 atoms, 196 k-points, further k-points of its own for the field's response): 21 s on 16 vCPUs (Intel Xeon)."]}}